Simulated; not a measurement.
{"material": "A free film of monoclinic (P2₁/c) ZrO2 with (100) faces, 7 layers of cations thick, at its crystal's own lattice, bare", "series": ["A free film of ZrO2 with faces that come from the fluorite cube's {100}, 7 layers of cations thick, at its crystal's own lattice, bare. What changes is the phase and its face.", "A free film of monoclinic (P2₁/c) ZrO2 with (100) faces, at its crystal's own lattice, bare. What changes is the thickness.", "A free film of a compound in the phase monoclinic (P2₁/c) with (100) faces, 7 layers of cations thick, at its crystal's own lattice, bare. What changes is the compound."], "method": "Plane-wave PAW DFT in VASP 6.6.1, with static nuclei and a 600 eV cutoff, on a neutral periodic film of Zr14O28 with 14 Å of vacuum and a dipole correction. It was cut from the crystal's r²SCAN+rVV10 structure (indexed on a cell of 5.130, 5.234 and 5.291 Å at 90.0°, 99.1° and 90.0°), with a face of 5.234 × 5.291 Å at 90.0°. Energies are on a 2×2 k-mesh that is shifted off Γ. Levels are on a 2×2 one with Γ, which can miss a band's edge, and so are HSE06's energies, as differences from r²SCAN+rVV10's. One-shot HSE06 is HSE06's energy and levels on r²SCAN+rVV10's orbitals, without self-consistency. There is no vibrational energy, substrate or electrode. The learned potential PET-MAD, with an electrostatic term of ours, relaxed 330 arrangements of a face on 1 cut between the layers of cations, with the inside held, and then 18 whole films. It also relaxed 1 start made from the forms that like films take at another thickness or strain, in a smaller cell or in a like compound. With steps from PET-MAD, r²SCAN+rVV10 relaxed 2 structures, and this is the lowest that keeps the phase. The others ended +0.00 eV from it. No larger cell was searched, and no other phase unless this film or a like one fell into it. Every atom was free, with no symmetry. The other functionals' values are single points on that structure and on its crystal's. By our own marks, a film keeps its phase if at most a twentieth of its middle layers' bonds break, as few are new, and as vectors they lie within 0.42 Å of the crystal's on average. A bond that moves by over 1.2 Å counts as broken.", "known_errors": ["r²SCAN+rVV10's bare surface energies, as means over Wulff shapes, against 17 measured on oxides, nearly all by calorimetry on powders: 28% off on average (our mark is 25%), and 7 are too large in size; the changes between them are 79% off (mark 50%), and 37 of 49 go the right way. This missed our marks. The measurements disagree too: monoclinic ZrO2 has 3.45 J/m² by its heat of solution (Radha et al., 2009), and 1.93 by that of adsorbing water (Drazin and Castro, 2015).", "r²SCAN+rVV10's shifts of the outer atoms, against 18 from diffraction on TiO2, Al2O3, MgO and ZnO: 64% off on average (our mark is 40%), and 12 are too large in size; 16 of 18 have the right sign. This missed our marks.", "The crystals' ionisation energies in HSE06, one-shot or self-consistent, against 9 from photoemission on oxides and GaN: 7% off on average (our mark is 10%), and 3 are too large in size; the changes between them are 71% off (mark 50%), and 24 of 27 go the right way. This missed our marks.", "A search with twice the effort, from another seed, found a lower form, by over 0.02 J/m², in 0 of 40 bare films that keep their phase. The largest gain was 0.00 J/m², or 0% of their mean surface energy.", "The records give the forms so found, but a film with no such start may have missed as much.", "In PBEsol, Quantum ESPRESSO's energies for each area differ from VASP's by 1.1% on average, in 82 of our bare films.", "On average over the 319 of our bare ZrO2 films that had both, one-shot HSE06 differs from self-consistent HSE06 by 0.2% in the energy for each area, +0.05 eV (+0.6%) in the ionisation energy and +0.12 eV (+2.4%) in the gap."], "thickness_at_the_crystal's_density_nm": 1.77, "r²SCAN+rVV10_phase": "Of the 56 bonds that its middle has as cut, it has broken 0, and it has made 0 new. As vectors they lie 0.03 Å from the crystal's. The coordination there is 6.8. So it keeps its phase.", "energies": {"about": "The film's energy over that of its crystal, for the area of its two faces, so it's their mean.", "surface_energy_J_per_m2": {"r²SCAN+rVV10": 2.178, "r²SCAN": 1.952, "PBEsol": 1.832, "LDA": 2.089, "one-shot HSE06": 1.853, "HSE06": 1.85, "spread_as_percent_of_the_main_value": 16}, "the_compound's_usual_phase": "monoclinic (P2₁/c)", "the_film's_energy_over_that_phase's_crystal_meV_per_cation": {"r²SCAN+rVV10": 537.9, "r²SCAN": 482.0, "PBEsol": 452.4, "LDA": 515.9, "one-shot HSE06": 457.5, "HSE06": 456.8}}, "r²SCAN+rVV10_stress": {"about": "The film's stress beyond its crystal's, as the mean of its two faces. It's positive where a face would shrink, and x is along the cell's first axis.", "surface_stress_N_per_m": {"xx": 1.77, "yy": 1.48, "xy": -2.48}}, "levels_eV": {"the_top's_vacuum_over_the_bottom's": {"r²SCAN+rVV10": -0.28, "r²SCAN": -0.28, "PBEsol": -0.25, "LDA": -0.25, "HSE06": -0.31}, "about_the_edges": "Against the vacuum beside each face. The film's own edges are its last filled and first empty levels, wherever in the film they lie. The crystal's edges are those of the bulk, placed by the mean potential at the middle layers' cations, so they leave out surface states and confinement.", "the_film's_own_edges": {"r²SCAN+rVV10": {"top": {"ionisation_energy": 7.19, "electron_affinity": 3.29}, "bottom": {"ionisation_energy": 7.48, "electron_affinity": 3.57}, "gap": 3.9}, "one-shot HSE06": {"top": {"ionisation_energy": 7.94, "electron_affinity": 2.85}, "bottom": {"ionisation_energy": 8.22, "electron_affinity": 3.13}, "gap": 5.09}, "HSE06": {"top": {"ionisation_energy": 7.9, "electron_affinity": 2.92}, "bottom": {"ionisation_energy": 8.21, "electron_affinity": 3.23}, "gap": 4.98}}, "the_crystal's_edges": {"r²SCAN+rVV10": {"top": {"ionisation_energy": 7.49, "electron_affinity": 3.35}, "bottom": {"ionisation_energy": 7.78, "electron_affinity": 3.63}, "gap": 4.14}, "one-shot HSE06": {"top": {"ionisation_energy": 8.23, "electron_affinity": 2.91}, "bottom": {"ionisation_energy": 8.51, "electron_affinity": 3.2}, "gap": 5.32}, "HSE06": {"top": {"ionisation_energy": 8.2, "electron_affinity": 2.98}, "bottom": {"ionisation_energy": 8.52, "electron_affinity": 3.29}, "gap": 5.22}}}, "r²SCAN+rVV10_structure": {"about": "Coordinations are Hoppe's effective ones, with their weighted bond lengths. An anion's charge is Bader's, with its hydrogens'. A face's anions are those down to 1.2 Å under its outer layer of cations.", "space_group_within_0.05_A": "P1", "its_cut_leaves_two_like_faces": false, "the_crystal": {"coordination": 6.7, "bond_A": 2.143, "bader_charge_e": 2.67, "anions": ["4 O on 3 cations at 2.10 Å, -1.31 e", "4 O on 4 cations at 2.21 Å, -1.36 e"]}, "layers_of_cations_from_the_top": {"coordination": [4.7, 6.8, 6.8, 6.7, 6.7, 6.7, 5.2], "bond_A": [2.055, 2.158, 2.142, 2.144, 2.144, 2.14, 2.086], "bader_charge_e": [2.59, 2.64, 2.67, 2.67, 2.67, 2.66, 2.58]}, "spacings_between_them_A": [2.755, 2.232, 2.802, 2.258, 2.809, 2.215], "their_changes_from_the_crystal's_percent": [-1.7, -1.4, 0.0, -0.2, 0.3, -2.1], "each_face's_anions_and_any_foreign_ones_inside": {"top": ["2 O on 2 cations at 2.05 Å, -1.27 e", "2 O on 3 cations at 2.09 Å, -1.31 e"], "bottom": ["2 O on 2 cations at 1.98 Å, -1.21 e", "2 O on 4 cations at 2.25 Å, -1.39 e"]}, "cell_A": [[5.234, 0.0, 0.0], [0.0, 5.291, 0.0], [0.0, 0.0, 31.0]], "fractional_positions": {"O": "0.8816 0.2946 0.7748; 0.4256 0.8229 0.7681; 0.9969 0.7234 0.7228; 0.3992 0.2763 0.7186; 0.8847 0.1415 0.6864; 0.6058 0.6392 0.6801; 0.2656 0.0098 0.6299; 0.2320 0.5096 0.6281; 0.7451 0.9893 0.6113; 0.7579 0.4872 0.6099; 0.1574 0.8991 0.5512; 0.3473 0.3986 0.5508; 0.6569 0.7529 0.5265; 0.8478 0.2527 0.5262; 0.2440 0.6637 0.4657; 0.2607 0.1635 0.4657; 0.7616 0.6402 0.4485; 0.7433 0.1399 0.4484; 0.3465 0.5545 0.3876; 0.1584 0.0545 0.3876; 0.6611 0.9030 0.3633; 0.8440 0.4030 0.3632; 0.2593 0.3231 0.3051; 0.2464 0.8232 0.3051; 0.7647 0.7948 0.2833; 0.7411 0.2949 0.2833; 0.3197 0.7480 0.2253; 0.1864 0.2481 0.2252", "Zr": "0.6451 0.5617 0.7448; 0.1178 0.0703 0.7447; 0.9538 0.7616 0.6563; 0.5490 0.2615 0.6555; 0.4591 0.7422 0.5841; 0.0439 0.2436 0.5837; 0.9595 0.9077 0.4936; 0.5447 0.4081 0.4934; 0.0465 0.3956 0.4207; 0.4582 0.8958 0.4206; 0.5524 0.5638 0.3300; 0.9529 0.0638 0.3300; 0.4333 0.0499 0.2586; 0.0728 0.5499 0.2586"}}, "run_times": ["a crystal's r²SCAN+rVV10 relaxation in VASP, with steps from PET-MAD (12 atoms): 274 s on 16 vCPUs (AMD EPYC).", "a search of the faces with the learned potential PET-MAD, 2 runs (42 atoms): 218 to 618 s each on 16 vCPUs (Intel Xeon).", "a film's r²SCAN+rVV10 relaxation in VASP, with steps from PET-MAD, 2 runs (42 atoms): 457 to 707 s each on 16 vCPUs (AMD EPYC).", "relaxations with the learned potential PET-MAD (42 atoms): 29 s on 8 vCPUs (AMD EPYC).", "a film's single points in VASP, in r²SCAN+rVV10, r²SCAN, PBEsol and the LDA, with Bader's charges by critic2 (42 atoms): 761 s on 16 vCPUs (AMD EPYC).", "a film's one-shot HSE06 single point in VASP, after one in r²SCAN+rVV10 (42 atoms): 445 s on 16 vCPUs (Intel Xeon).", "a film's HSE06 single point in VASP, after one in r²SCAN+rVV10 (42 atoms): 3,819 s on 32 vCPUs (AMD EPYC).", "a crystal's single points in VASP, in r²SCAN+rVV10, r²SCAN, PBEsol and the LDA, with Bader's charges by critic2 (12 atoms): 187 s on 8 vCPUs (AMD EPYC).", "a crystal's one-shot HSE06 single point in VASP, after one in r²SCAN+rVV10, 2 runs (12 atoms): 177 to 197 s each on 8 vCPUs (AMD EPYC).", "a crystal's HSE06 single point in VASP, after one in r²SCAN+rVV10 (12 atoms): 854 s on 16 vCPUs (AMD EPYC).", "a crystal's single points in VASP, in r²SCAN+rVV10, r²SCAN, PBEsol and the LDA, with Bader's charges by critic2 (12 atoms): 179 s on 16 vCPUs (AMD EPYC).", "a crystal's HSE06 single point in VASP, after one in r²SCAN+rVV10 (12 atoms): 1,148 s on 32 vCPUs (AMD EPYC)."]}